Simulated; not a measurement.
{"formula": "TaCu5Zn4", "space_group": "P4/mmm", "property": "orbital make-up of the electronic states", "method": {"name": "r²SCAN, with Löwdin's projections of the states", "program": "our DFT code", "known_error": "In our tests on 61 crystals, our DFT code and VASP agreed within 0.05 eV on a centre and 1 point on a share nine times in ten, but another choice of orbitals often changes a share by 10 to 60% of itself, and typically moves a centre by 0.1 eV, or by 0.3 for an early metal's d and 0.7 for a metal's p."}, "notes": ["Our DFT code projects the states on free atoms' orbitals, made orthogonal by Löwdin's method, and our own script averages over energy, so counts and shares are approximate.", "A shell's centre is the mean energy of the middle 80% of its filled states, over all its element's atoms, and its marks are the means around their 10% and 90% points. Its count includes its share of the bonds, so a formally empty shell has one too.", "In our tests against measurement (in arXiv:1505.05245 and arXiv:2007.11150), r²SCAN put the d states of Zn and Cd 1.6 to 3.2 eV too high.", "Energies are from the Fermi level, and states are counted down to −12 eV, or −17 for Ta 5d and Zn 3d. A shell may have gaps between its marks, so its centre is a mean and needn't be a level. Weight in a distant band can pull a mark far out, and the centre too.", "Densities of states are of both spins, and are converged to about 5%, except beside narrow peaks and in dips. Those at the Fermi level are averaged over about 0.1 eV, so beside a steep edge they take in its tail.", "These states are calculated without spin–orbit coupling, which would split Ta 5d."], "caution": "Some of these results are doubtful; see the notes after them.", "values": {"filled_shells": {"Ta 5d": {"electrons_per_atom": 4.2, "centre_eV": -2.23, "lower_mark_eV": -4.8, "upper_mark_eV": -0.3}, "Cu 3d": {"electrons_per_atom": 9.8, "centre_eV": -3.41, "lower_mark_eV": -4.5, "upper_mark_eV": -2.5}, "Zn 3d": {"electrons_per_atom": 10.0, "centre_eV": -7.71, "lower_mark_eV": -8.1, "upper_mark_eV": -7.0}}, "states_at_the_fermi_level_per_eV_per_atom": 0.35, "mean_states_per_eV_per_atom_in_ranges_from_the_fermi_level": {"−1.5 to 0 eV": 0.43, "−0.3 to 0 eV": 0.39, "0 to 0.3 eV": 0.31, "0 to 1.5 eV": 0.25}, "shares_at_the_fermi_level_percent": {"Ta 5d": 33, "Cu 3d": 14, "Zn 3d": 1, "the rest": 52}, "states_at_the_fermi_level_per_eV_per_atom_of_its_element": {"Ta 5d": 1.17, "Cu 3d": 0.1, "Zn 3d": 0.007}}, "structure": {"cell": {"a": 2.834, "c": 16.067}, "sites": [["Ta", "1a", 0, 0, 0], ["Cu", "1d", 0.5, 0.5, 0.5], ["Cu", "2h", 0.5, 0.5, 0.1157], ["Cu", "2h", 0.5, 0.5, 0.3075], ["Zn", "2g", 0, 0, 0.2104], ["Zn", "2g", 0, 0, 0.4039]], "relaxed_in": "r²SCAN", "starting_structure": "a calculated one from the Alexandria database"}, "ground_state": {"method": "r²SCAN", "program": "our DFT code", "energy_above_hull_meV_per_atom": 35, "magnetic_order": "none"}, "notes_on_the_results": {"notes": ["Within 1.5 eV of the Fermi level the density of states, per eV and atom and averaged over about 0.1 eV, is highest (0.46) at −0.90 eV. Within 1.5 eV of the Fermi level it is lowest (0.16) at the upper end of that range.", "The rest of the states lies in shells that aren't named, such as most elements' outer s, or in no orbital, as between the atoms. At the Fermi level it is so large that the named shells are a poor description. Most metals' empty p shells aren't projected on, so their neighbours' counts and shares take in part of that weight."]}, "run_times": {"this_property": ["Our DFT code, r²SCAN single point with density of states (10 atoms, 432 k-points, 2,116-point k-mesh for the density of states): 18 s on 16 vCPUs (AMD EPYC)."]}}